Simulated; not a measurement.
{"formula": "LaPd6Au5", "space_group": "Immm", "property": "Mössbauer parameters", "of": {"nucleus": "197Au"}, "method": {"name": "r²SCAN", "program": "dft", "known_error": "Those of linear gold(I) were 11 to 38% too small, and those of square-planar gold(III) up to 1.9 mm/s off, most of all where the measured one is near zero."}, "notes": ["Spin–orbit coupling is left out, which can move the gradients at and beside Au. In our tests it moved some heavy elements' by next to nothing, and Bi's in Bi₂Se₃ by over half."], "caution": "Some of these results are doubtful; see the notes after them.", "structure": {"cell": {"a": 4.346, "b": 7.417, "c": 12.872}, "sites": [["La", "2a", 0, 0, 0], ["Pd", "4h", 0, 0.2331, 0.5], ["Pd", "8l", 0, 0.258, 0.1696], ["Au", "2d", 0.5, 0, 0.5], ["Au", "4i", 0, 0, 0.3294], ["Au", "4j", 0.5, 0, 0.1667]], "relaxed_in": "r²SCAN", "starting_structure": "a calculated one from the Alexandria database"}, "values": {"sites": {"Au1": {"isomer_shift_mm_per_s": null, "quadrupole_splitting_mm_per_s": 0.2, "Vzz_1e21_V_per_m2": 1.84, "asymmetry": 0.53, "Vzz_axis": "along b"}, "Au2": {"isomer_shift_mm_per_s": null, "quadrupole_splitting_mm_per_s": -0.21, "Vzz_1e21_V_per_m2": -1.84, "asymmetry": 0.61, "Vzz_axis": "along b"}, "Au3": {"isomer_shift_mm_per_s": null, "quadrupole_splitting_mm_per_s": -1.17, "Vzz_1e21_V_per_m2": -11.0, "asymmetry": 0.02, "Vzz_axis": "along b"}}}, "ground_state": {"method": "r²SCAN", "program": "dft", "energy_above_hull_meV_per_atom": 36, "magnetic_order": "none"}, "notes_on_the_results": {"notes": ["The parameters are for atoms at rest. Velocities are for the γ ray of 77.3 keV. The splitting has the sign of eQVzz, for the ground level's tabulated quadrupole moment Q of +547 mb (Stone, IAEA, INDC(NDS)-0833, 2021). A site's number counts its element's sites in the structure's order.", "At Au1 the isomer shift comes out as +1.04 mm/s.", "At Au1, a coarser mesh of k-points changes the quadrupole splitting by 0.03 mm/s.", "At Au2 the isomer shift comes out as +0.62 mm/s.", "At Au3 the isomer shift comes out as +2.33 mm/s.", "By Löwdin's projections in the DFT code, Au1's d orbitals hold 9.76 electrons, and dxy + dx²−y² − (dxz + dyz)/2 − dz² is +0.03, with z along the axis of Vzz; Au2's d orbitals hold 9.74 electrons, and dxy + dx²−y² − (dxz + dyz)/2 − dz² is +0.01, with z along the axis of Vzz; Au3's d orbitals hold 9.69 electrons, and dxy + dx²−y² − (dxz + dyz)/2 − dz² is −0.03, with z along the axis of Vzz. These counts move charge from anions to cations, so they compare only between sites with like neighbours, and to about 0.03 electron. A positive imbalance makes Vzz more positive, but uneven p orbitals, which aren't counted, often outweigh it.", "The isomer shift is against a source in Pt, from the density at the nucleus by a straight line that is fitted to the measured shifts of 12 sites. It misses those by nearly a fifth of their range, so the shift isn't given as a value."]}, "run_times": {"this_property": ["r²SCAN single point with electric field gradients (12 atoms, 960 k-points): 1.8 min on 4 vCPUs (Intel Xeon).", "r²SCAN single point with electric field gradients on a coarser k-mesh as a check (12 atoms, 480 k-points): 1.7 min on 4 vCPUs (Intel Xeon).", "r²SCAN single point (12 atoms, 480 k-points): 15 s on 16 vCPUs (AMD EPYC).", "Together these used 18 vCPU-minutes."]}}